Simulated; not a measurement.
{"material": "amorphous Al₀.₅Si₀.₅O₁.₂₇N₀.₃₂ on InAlAs₂", "family": "amorphous insulators on silicon, germanium and other cubic channels", "design": {"channel": "InAlAs2", "host": "Al", "guest": "Si", "share": 0.5, "nitrogen": 0.2}, "what": "one periodic stack of amorphous Al₀.₅Si₀.₅O₁.₂₇N₀.₃₂ and InAlAs₂(001), with two interfaces", "formula": "Al57In24As40N23O93Si33", "method": "A stack is periodic, with two abrupt interfaces on InAlAs₂(001), and has no native oxide, interlayer, hydrogen or fixed charge. Both of the channel's faces end in Al and In. The insulator has just enough extra anions to take the electrons of the faces' cut bonds. The channel is an unstrained, ordered cell of eight atoms, and not a random alloy. The insulator was melted and quenched between the faces by the learned potential PET-MAD, with every mass set to 25 u, under restraints that keep the channel whole, its back bonds free of anions, the anions apart and the film unpolarised. Then r²SCAN relaxed it for up to about eight steps at one k-point, with the channel's inner planes held, and lined up the two sides by the potentials at their atoms. The insulator's edges are medians over 6 cells of the glass alone, which PET-MAD quenched and r²SCAN relaxed. They are from PBE0 with 1/ε∞ of exact exchange, in one snapshot of PET-MAD's zero-point and 300 K vibrations. The channel's edges are HSE06's at r²SCAN's lattice, with the valence edge raised as spin–orbit coupling raises r²SCAN's. The code is our DFT code, but for the channel's lattice and spin–orbit shift and the glass's ε∞, which are VASP's.", "check_against_measurements": {"summary": "This method failed its check, against internal photoemission from one group on 12 channels and photoemission from seven groups on silicon. Between channels, a change in the insulator's conduction edge over the channel's valence edge was 0.68 eV off (root mean square), where 0.5 was allowed and predicting no change gives 0.70. A change of insulator was 0.69 eV off for electrons, against 0.64, and 0.87 for holes, against 0.92. Without silica, both were about twice as far off as predicting no change. Against internal photoemission, the conduction edges of insulators other than silica lay 0.5 eV too low on silicon, on average, and 0.5 eV too high on germanium. Barriers for holes were 0.7 eV too high on average, and Al₂O₃'s and HfO₂'s on silicon 0.9 to 2.3 eV too high. Nine of the alloy channels weren't compared, SiGe among them. The channel's gap, which the barrier for electrons subtracts, is unchecked, as are the density, the permittivity and the bonds.", "properties": {}}, "caveats": ["The potential feels no long-range field, and it sets where the ions near the interface end up, and so the interface's dipole. Melting eight pairs again in r²SCAN moved their mean barriers by up to 0.7 eV, and the standard errors leave that out.", "A stack has a gap if r²SCAN gives it over 0.3 eV at its one k-point. The others are averaged in, and the mean is unsound if they are the majority.", "By our own rule, a cell is partly crystallised if its cations' strongest Bragg peak is over half a perfect crystal's. Glassy ones have 0.15 to 0.4 of it, and some lie between.", "The hybrid's gaps of these glasses can miss those of real films by about 2 eV either way. Silica's is 9.9 eV against a measured 8.9 (Afanas'ev and Stesmans, 2000)."], "against_photoemission": "This very pair wasn't compared. In the check's Al₂O₃ on InAlAs₂, the insulator's conduction edge over the channel's valence edge is 0.50 eV below one group's measured value, and the barrier for holes is 1.56 eV above what follows from that group's gap of the insulator. Nitrogen moves the valence edge, and this design may miss by another amount.", "this_stack": {"electron_barrier_ev": 2.441, "hole_barrier_ev": 3.088, "r2scan_gap_at_one_k_point_ev": 1.531}, "mean_of_all_stacks": {"electron_barrier_ev": 2.315, "hole_barrier_ev": 3.218, "percent_with_a_gap": 100.0}, "partly_crystallised": false, "strongest_bragg_peak_of_the_cations": 0.136, "mean_atom_of_the_channel_faces": {"bonds_to_insulator_anions": 2.062, "bonds_to_insulator_cations": 0.438, "bonds_along_the_face": 0.0, "share_with_under_four_bonds": 0.188}, "largest_force_left_ev_angstrom": 0.028, "quench_ps": 13.8, "structure_from_learned_potential": {"lattice_angstrom": [[11.771, 0.0, 0.0], [0.0, 11.771, 0.0], [0.0, 0.0, 34.19]], "sites_fractional": [["Al", 0.9578, 0.9678, 0.429], ["In", 0.2688, 0.2735, 0.4292], ["Al", 0.9974, 0.4673, 0.4466], ["In", 0.2213, 0.7257, 0.4406], ["Al", 0.5043, 0.0216, 0.4315], ["In", 0.7367, 0.236, 0.4141], ["Al", 0.5524, 0.5898, 0.4381], ["In", 0.7568, 0.7477, 0.3996], ["As", 0.1094, 0.3791, 0.3905], ["As", 0.3908, 0.1378, 0.3863], ["As", 0.1111, 0.8664, 0.3918], ["As", 0.3865, 0.6363, 0.3943], ["As", 0.6074, 0.3955, 0.3893], ["As", 0.8903, 0.1163, 0.3824], ["As", 0.5968, 0.887, 0.383], ["As", 0.9115, 0.6098, 0.382], ["Al", 0.0043, 0.2522, 0.3439], ["In", 0.2493, 0.9992, 0.3471], ["Al", 0.0045, 0.7499, 0.343], ["In", 0.2523, 0.5028, 0.3471], ["Al", 0.5067, 0.2617, 0.344], ["In", 0.7457, 0.9992, 0.3414], ["Al", 0.4914, 0.7507, 0.3439], ["In", 0.7538, 0.5, 0.3437], ["As", 0.1142, 0.125, 0.3012], ["As", 0.3858, 0.375, 0.3012], ["As", 0.1142, 0.625, 0.3012], ["As", 0.3858, 0.875, 0.3012], ["As", 0.6142, 0.125, 0.3012], ["As", 0.8858, 0.375, 0.3012], ["As", 0.6142, 0.625, 0.3012], ["As", 0.8858, 0.875, 0.3012], ["Al", 0.0, 0.0, 0.2582], ["In", 0.25, 0.25, 0.2582], ["Al", 0.0, 0.5, 0.2582], ["In", 0.25, 0.75, 0.2582], ["Al", 0.5, 0.0, 0.2582], ["In", 0.75, 0.25, 0.2582], ["Al", 0.5, 0.5, 0.2582], ["In", 0.75, 0.75, 0.2582], ["As", 0.1142, 0.375, 0.2152], ["As", 0.3858, 0.125, 0.2152], ["As", 0.1142, 0.875, 0.2152], ["As", 0.3858, 0.625, 0.2152], ["As", 0.6142, 0.375, 0.2152], ["As", 0.8858, 0.125, 0.2152], ["As", 0.6142, 0.875, 0.2152], ["As", 0.8858, 0.625, 0.2152], ["Al", 0.0, 0.25, 0.1721], ["In", 0.25, 0.0, 0.1721], ["Al", 0.0, 0.75, 0.1721], ["In", 0.25, 0.5, 0.1721], ["Al", 0.5, 0.25, 0.1721], ["In", 0.75, 0.0, 0.1721], ["Al", 0.5, 0.75, 0.1721], ["In", 0.75, 0.5, 0.1721], ["As", 0.1142, 0.125, 0.1291], ["As", 0.3858, 0.375, 0.1291], ["As", 0.1142, 0.625, 0.1291], ["As", 0.3858, 0.875, 0.1291], ["As", 0.6142, 0.125, 0.1291], ["As", 0.8858, 0.375, 0.1291], ["As", 0.6142, 0.625, 0.1291], ["As", 0.8858, 0.875, 0.1291], ["Al", 0.0105, 0.9921, 0.0855], ["In", 0.2483, 0.2486, 0.085], ["Al", 0.0092, 0.4963, 0.0858], ["In", 0.2514, 0.747, 0.0828], ["Al", 0.5037, 0.9951, 0.0882], ["In", 0.755, 0.2482, 0.0874], ["Al", 0.4969, 0.5086, 0.0862], ["In", 0.7637, 0.7415, 0.0841], ["As", 0.1059, 0.3664, 0.0416], ["As", 0.3986, 0.1211, 0.0459], ["As", 0.1054, 0.8615, 0.0396], ["As", 0.4023, 0.6323, 0.0364], ["As", 0.6151, 0.3796, 0.0469], ["As", 0.9003, 0.131, 0.0438], ["As", 0.6218, 0.8736, 0.0449], ["As", 0.9084, 0.6244, 0.0402], ["Al", 0.9704, 0.2399, 0.9844], ["In", 0.2727, 0.971, 0.0104], ["Al", 0.9927, 0.7073, 0.9727], ["In", 0.2851, 0.4563, 0.0111], ["Al", 0.5101, 0.2525, 0.0036], ["In", 0.7235, 0.0428, 0.0126], ["Al", 0.527, 0.7762, 0.9895], ["In", 0.773, 0.4804, 0.0083], ["Al", 0.0213, 0.3035, 0.526], ["Al", 0.911, 0.1887, 0.6626], ["N", 0.4622, 0.0756, 0.9153], ["O", 0.5459, 0.8063, 0.62], ["O", 0.8208, 0.0251, 0.7706], ["O", 0.9745, 0.344, 0.4789], ["O", 0.8821, 0.1479, 0.9486], ["Si", 0.4482, 0.2996, 0.5761], ["O", 0.2824, 0.5834, 0.5231], ["O", 0.1301, 0.7412, 0.8121], ["Al", 0.3462, 0.9371, 0.79], ["Si", 0.462, 0.5669, 0.7264], ["O", 0.6312, 0.7238, 0.9583], ["O", 0.9611, 0.1379, 0.6201], ["O", 0.0569, 0.6372, 0.5431], ["Si", 0.3338, 0.7047, 0.5278], ["O", 0.1823, 0.9594, 0.808], ["Al", 0.9598, 0.5503, 0.7794], ["Al", 0.5862, 0.5254, 0.8039], ["O", 0.0439, 0.8503, 0.7525], ["Si", 0.311, 0.7685, 0.7147], ["O", 0.7012, 0.4439, 0.7899], ["O", 0.2266, 0.4721, 0.8707], ["Si", 0.5475, 0.763, 0.576], ["O", 0.7624, 0.144, 0.6626], ["N", 0.5002, 0.4027, 0.5461], ["Al", 0.0471, 0.0813, 0.5829], ["Si", 0.5415, 0.116, 0.7749], ["Si", 0.6567, 0.7176, 0.7585], ["N", 0.9085, 0.6455, 0.8182], ["O", 0.7393, 0.9255, 0.5009], ["O", 0.1421, 0.3945, 0.5304], ["O", 0.508, 0.2455, 0.7837], ["O", 0.3593, 0.662, 0.8653], ["Al", 0.3934, 0.9488, 0.9361], ["Al", 0.7672, 0.5851, 0.4814], ["O", 0.287, 0.3722, 0.7998], ["Si", 0.2815, 0.4133, 0.6372], ["Al", 0.7825, 0.8052, 0.4787], ["Al", 0.824, 0.3728, 0.4946], ["Si", 0.1508, 0.8455, 0.7814], ["Si", 0.6713, 0.9705, 0.5384], ["O", 0.0871, 0.6427, 0.8803], ["O", 0.8576, 0.7595, 0.9612], ["Al", 0.0366, 0.7478, 0.7172], ["O", 0.7806, 0.2337, 0.7947], ["N", 0.2755, 0.8385, 0.7559], ["O", 0.1914, 0.2028, 0.4791], ["Si", 0.3556, 0.799, 0.8682], ["Al", 0.0989, 0.7883, 0.9001], ["Si", 0.631, 0.1371, 0.687], ["N", 0.8588, 0.692, 0.5029], ["N", 0.6745, 0.6792, 0.4523], ["O", 0.0077, 0.0611, 0.4631], ["Si", 0.9643, 0.3323, 0.8644], ["Al", 0.764, 0.2526, 0.9484], ["O", 0.5764, 0.8722, 0.5474], ["N", 0.8368, 0.9059, 0.6386], ["O", 0.5052, 0.5038, 0.4748], ["O", 0.783, 0.8695, 0.8277], ["Si", 0.3117, 0.0872, 0.5773], ["O", 0.5433, 0.2099, 0.5935], ["O", 0.8905, 0.3586, 0.5452], ["O", 0.947, 0.41, 0.6173], ["N", 0.6444, 0.1747, 0.9765], ["Al", 0.7326, 0.0194, 0.6295], ["Al", 0.2182, 0.5927, 0.6783], ["O", 0.622, 0.1065, 0.4456], ["Al", 0.1251, 0.5142, 0.911], ["O", 0.4768, 0.4917, 0.768], ["Al", 0.5795, 0.1522, 0.9293], ["O", 0.8497, 0.2245, 0.7251], ["O", 0.4316, 0.0386, 0.7684], ["O", 0.1906, 0.9887, 0.493], ["N", 0.3371, 0.2227, 0.5572], ["O", 0.0238, 0.5672, 0.9512], ["O", 0.4221, 0.4213, 0.9089], ["O", 0.6448, 0.2764, 0.9082], ["O", 0.1886, 0.0648, 0.5934], ["Al", 0.5376, 0.8665, 0.6662], ["O", 0.4175, 0.7265, 0.5622], ["N", 0.0719, 0.0707, 0.8964], ["Si", 0.6298, 0.1778, 0.4873], ["O", 0.1606, 0.3547, 0.625], ["Al", 0.776, 0.7083, 0.8368], ["Si", 0.7935, 0.8005, 0.6675], ["Al", 0.5317, 0.3498, 0.8797], ["O", 0.2866, 0.0741, 0.8621], ["Si", 0.8551, 0.4325, 0.5842], ["O", 0.0727, 0.3088, 0.8384], ["N", 0.0582, 0.1592, 0.5354], ["N", 0.3943, 0.3295, 0.9804], ["O", 0.8681, 0.5701, 0.5733], ["O", 0.9112, 0.4029, 0.7657], ["O", 0.8552, 0.864, 0.4376], ["Al", 0.8527, 0.8741, 0.8772], ["O", 0.9869, 0.6095, 0.7338], ["N", 0.7566, 0.9925, 0.5771], ["O", 0.1048, 0.5607, 0.4659], ["O", 0.0844, 0.5288, 0.8099], ["N", 0.9942, 0.307, 0.6835], ["O", 0.8359, 0.0122, 0.8931], ["Al", 0.1736, 0.4118, 0.8265], ["N", 0.527, 0.2245, 0.6707], ["O", 0.0855, 0.5181, 0.6713], ["Si", 0.7749, 0.1493, 0.7572], ["O", 0.7792, 0.5583, 0.9416], ["O", 0.2861, 0.2343, 0.9145], ["O", 0.9983, 0.8521, 0.8701], ["Si", 0.1043, 0.0968, 0.4937], ["O", 0.8341, 0.4605, 0.698], ["O", 0.8999, 0.224, 0.8821], ["Al", 0.1419, 0.5426, 0.5163], ["O", 0.3897, 0.0726, 0.6169], ["O", 0.6166, 0.0938, 0.5237], ["O", 0.7579, 0.6501, 0.739], ["O", 0.9962, 0.4251, 0.8993], ["O", 0.1723, 0.7382, 0.6919], ["O", 0.2612, 0.0151, 0.9498], ["O", 0.403, 0.3656, 0.6172], ["O", 0.4241, 0.8369, 0.906], ["N", 0.8621, 0.3575, 0.9694], ["Si", 0.3748, 0.1495, 0.8853], ["O", 0.4071, 0.8363, 0.6893], ["Si", 0.7239, 0.9472, 0.7937], ["O", 0.8659, 0.767, 0.5769], ["O", 0.3375, 0.3604, 0.4849], ["O", 0.3976, 0.8613, 0.8292], ["O", 0.7218, 0.4277, 0.5923], ["N", 0.6447, 0.1288, 0.7359], ["Si", 0.3298, 0.3547, 0.9383], ["Si", 0.3196, 0.9454, 0.5008], ["Si", 0.9336, 0.1026, 0.9043], ["Al", 0.1715, 0.127, 0.9334], ["Si", 0.503, 0.1336, 0.6316], ["O", 0.8632, 0.3972, 0.8402], ["Si", 0.9011, 0.3567, 0.7173], ["O", 0.5196, 0.4845, 0.6938], ["O", 0.6275, 0.0429, 0.8053], ["N", 0.3035, 0.7982, 0.494], ["N", 0.5881, 0.0265, 0.6534], ["Al", 0.1622, 0.9889, 0.8603], ["O", 0.5331, 0.2732, 0.4825], ["O", 0.4254, 0.883, 0.9813], ["Si", 0.046, 0.653, 0.8339], ["O", 0.9908, 0.9454, 0.5735], ["O", 0.667, 0.8528, 0.7652], ["O", 0.2258, 0.4465, 0.9449], ["O", 0.2776, 0.5487, 0.6333], ["O", 0.7509, 0.2467, 0.4805], ["Si", 0.8711, 0.9072, 0.5898], ["N", 0.3345, 0.6225, 0.7142], ["Al", 0.8528, 0.6077, 0.7035], ["O", 0.2216, 0.8508, 0.8781], ["Al", 0.6283, 0.4931, 0.5565], ["Al", 0.3737, 0.5176, 0.8687], ["O", 0.6534, 0.6644, 0.8057], ["O", 0.7183, 0.4749, 0.5133], ["O", 0.4518, 0.2373, 0.8613], ["O", 0.9041, 0.758, 0.6933], ["O", 0.3514, 0.9911, 0.5443], ["Al", 0.761, 0.6582, 0.5983], ["N", 0.5018, 0.4544, 0.841], ["N", 0.6323, 0.6464, 0.5702], ["O", 0.7812, 0.6673, 0.6487], ["Si", 0.7546, 0.7001, 0.9364], ["Si", 0.0501, 0.401, 0.6501], ["Al", 0.2487, 0.2867, 0.5195], ["O", 0.0984, 0.7815, 0.9496], ["O", 0.5387, 0.6788, 0.7391], ["Si", 0.9267, 0.6735, 0.5444], ["Al", 0.9078, 0.4792, 0.9393], ["N", 0.7714, 0.7412, 0.889], ["O", 0.8454, 0.4806, 0.4553], ["O", 0.673, 0.8295, 0.6872], ["Si", 0.4703, 0.3896, 0.4974], ["O", 0.3144, 0.3756, 0.6815], ["Si", 0.8054, 0.3667, 0.7993], ["Al", 0.4613, 0.3624, 0.675], ["O", 0.4116, 0.986, 0.4683], ["O", 0.1024, 0.2073, 0.9673], ["Al", 0.4307, 0.3643, 0.7984]]}, "structure_after_r2scan": {"lattice_angstrom": [[11.771, 0.0, 0.0], [0.0, 11.771, 0.0], [0.0, 0.0, 34.19]], "sites_fractional": [["Al", 0.9461, 0.9573, 0.4303], ["In", 0.2551, 0.2633, 0.4308], ["Al", 0.9781, 0.4432, 0.4492], ["In", 0.2467, 0.755, 0.436], ["Al", 0.4923, 0.0133, 0.4311], ["In", 0.7288, 0.2281, 0.417], ["Al", 0.544, 0.5726, 0.4381], ["In", 0.7461, 0.7384, 0.4007], ["As", 0.0991, 0.3708, 0.3917], ["As", 0.3832, 0.1355, 0.3868], ["As", 0.1053, 0.8676, 0.3911], ["As", 0.3866, 0.6324, 0.3927], ["As", 0.6052, 0.3895, 0.3895], ["As", 0.8845, 0.1128, 0.3846], ["As", 0.592, 0.8826, 0.3836], ["As", 0.9062, 0.6072, 0.3839], ["Al", 0.9991, 0.2469, 0.344], ["In", 0.2454, 0.9976, 0.3464], ["Al", 0.9989, 0.7446, 0.3432], ["In", 0.2445, 0.4972, 0.3478], ["Al", 0.5027, 0.2575, 0.3441], ["In", 0.7426, 0.9961, 0.3421], ["Al", 0.4913, 0.7482, 0.3429], ["In", 0.7522, 0.497, 0.344], ["As", 0.1142, 0.125, 0.3012], ["As", 0.3858, 0.375, 0.3012], ["As", 0.1142, 0.625, 0.3012], ["As", 0.3858, 0.875, 0.3012], ["As", 0.6142, 0.125, 0.3012], ["As", 0.8858, 0.375, 0.3012], ["As", 0.6142, 0.625, 0.3012], ["As", 0.8858, 0.875, 0.3012], ["Al", 0.0, 0.0, 0.2582], ["In", 0.25, 0.25, 0.2582], ["Al", 0.0, 0.5, 0.2582], ["In", 0.25, 0.75, 0.2582], ["Al", 0.5, 0.0, 0.2582], ["In", 0.75, 0.25, 0.2582], ["Al", 0.5, 0.5, 0.2582], ["In", 0.75, 0.75, 0.2582], ["As", 0.1142, 0.375, 0.2152], ["As", 0.3858, 0.125, 0.2152], ["As", 0.1142, 0.875, 0.2152], ["As", 0.3858, 0.625, 0.2152], ["As", 0.6142, 0.375, 0.2152], ["As", 0.8858, 0.125, 0.2152], ["As", 0.6142, 0.875, 0.2152], ["As", 0.8858, 0.625, 0.2152], ["Al", 0.0, 0.25, 0.1721], ["In", 0.25, 0.0, 0.1721], ["Al", 0.0, 0.75, 0.1721], ["In", 0.25, 0.5, 0.1721], ["Al", 0.5, 0.25, 0.1721], ["In", 0.75, 0.0, 0.1721], ["Al", 0.5, 0.75, 0.1721], ["In", 0.75, 0.5, 0.1721], ["As", 0.1142, 0.125, 0.1291], ["As", 0.3858, 0.375, 0.1291], ["As", 0.1142, 0.625, 0.1291], ["As", 0.3858, 0.875, 0.1291], ["As", 0.6142, 0.125, 0.1291], ["As", 0.8858, 0.375, 0.1291], ["As", 0.6142, 0.625, 0.1291], ["As", 0.8858, 0.875, 0.1291], ["Al", 0.0096, 0.9925, 0.0857], ["In", 0.2474, 0.2489, 0.0853], ["Al", 0.0092, 0.4949, 0.0856], ["In", 0.25, 0.7479, 0.0832], ["Al", 0.5038, 0.9942, 0.088], ["In", 0.7526, 0.2498, 0.0874], ["Al", 0.4965, 0.5072, 0.086], ["In", 0.7628, 0.7419, 0.0844], ["As", 0.1026, 0.362, 0.0415], ["As", 0.3942, 0.1186, 0.0464], ["As", 0.1002, 0.8583, 0.0404], ["As", 0.3979, 0.6298, 0.0369], ["As", 0.6092, 0.375, 0.0462], ["As", 0.8949, 0.1287, 0.0443], ["As", 0.6186, 0.8682, 0.0449], ["As", 0.9056, 0.6226, 0.0403], ["Al", 0.9599, 0.2314, 0.9844], ["In", 0.2679, 0.9678, 0.0122], ["Al", 0.9814, 0.6895, 0.9721], ["In", 0.2787, 0.4556, 0.0105], ["Al", 0.502, 0.2467, 0.0032], ["In", 0.7189, 0.0383, 0.0127], ["Al", 0.519, 0.7682, 0.9911], ["In", 0.7671, 0.4781, 0.0086], ["Al", 0.0025, 0.2884, 0.5275], ["Al", 0.8927, 0.1783, 0.6624], ["N", 0.4526, 0.0636, 0.9177], ["O", 0.5283, 0.7938, 0.6216], ["O", 0.8072, 0.0135, 0.77], ["O", 0.9518, 0.3195, 0.4804], ["O", 0.8705, 0.142, 0.9484], ["Si", 0.4299, 0.2873, 0.577], ["O", 0.2596, 0.5755, 0.5239], ["O", 0.1171, 0.7277, 0.8133], ["Al", 0.3323, 0.9214, 0.7919], ["Si", 0.4467, 0.5562, 0.7261], ["O", 0.6229, 0.7144, 0.9599], ["O", 0.9468, 0.1251, 0.6211], ["O", 0.0382, 0.6246, 0.5475], ["Si", 0.3178, 0.6932, 0.5285], ["O", 0.1706, 0.9451, 0.8101], ["Al", 0.9433, 0.5391, 0.7788], ["Al", 0.5725, 0.5146, 0.8036], ["O", 0.0291, 0.8388, 0.7545], ["Si", 0.2942, 0.7568, 0.7157], ["O", 0.6876, 0.4325, 0.7906], ["O", 0.2124, 0.4567, 0.87], ["Si", 0.5273, 0.748, 0.5777], ["O", 0.7432, 0.1333, 0.6624], ["N", 0.483, 0.3897, 0.5471], ["Al", 0.03, 0.0657, 0.5837], ["Si", 0.5276, 0.1025, 0.776], ["Si", 0.641, 0.7072, 0.7587], ["N", 0.8946, 0.6319, 0.8186], ["O", 0.7163, 0.9083, 0.5014], ["O", 0.1219, 0.3805, 0.5334], ["O", 0.4957, 0.2323, 0.7851], ["O", 0.3442, 0.6474, 0.8685], ["Al", 0.3826, 0.9375, 0.9377], ["Al", 0.7534, 0.5707, 0.4823], ["O", 0.276, 0.3605, 0.7993], ["Si", 0.2646, 0.4018, 0.6382], ["Al", 0.7686, 0.7909, 0.4795], ["Al", 0.8052, 0.3579, 0.4967], ["Si", 0.137, 0.8325, 0.7828], ["Si", 0.6489, 0.9549, 0.5386], ["O", 0.0725, 0.627, 0.8802], ["O", 0.8488, 0.7459, 0.96], ["Al", 0.019, 0.7388, 0.7183], ["O", 0.7656, 0.2208, 0.7945], ["N", 0.2612, 0.825, 0.7575], ["O", 0.1748, 0.1923, 0.4803], ["Si", 0.342, 0.7846, 0.8703], ["Al", 0.0857, 0.772, 0.9008], ["Si", 0.6133, 0.1261, 0.6874], ["N", 0.8419, 0.678, 0.505], ["N", 0.6625, 0.666, 0.453], ["O", 0.9948, 0.0434, 0.4664], ["Si", 0.9521, 0.3163, 0.8631], ["Al", 0.7515, 0.2466, 0.9494], ["O", 0.5547, 0.8565, 0.5488], ["N", 0.8156, 0.8966, 0.6393], ["O", 0.49, 0.4906, 0.4752], ["O", 0.7724, 0.8594, 0.8278], ["Si", 0.2941, 0.0755, 0.5786], ["O", 0.5242, 0.197, 0.5947], ["O", 0.8728, 0.3458, 0.547], ["O", 0.9299, 0.399, 0.6185], ["N", 0.6334, 0.1687, 0.9769], ["Al", 0.7107, 0.0087, 0.6293], ["Al", 0.2014, 0.5825, 0.6788], ["O", 0.6092, 0.0965, 0.4462], ["Al", 0.1122, 0.4982, 0.9104], ["O", 0.4639, 0.4802, 0.7675], ["Al", 0.5721, 0.1407, 0.9288], ["O", 0.8312, 0.2133, 0.7245], ["O", 0.4177, 0.0244, 0.7712], ["O", 0.1826, 0.98, 0.4959], ["N", 0.317, 0.2117, 0.5592], ["O", 0.011, 0.5506, 0.9507], ["O", 0.4094, 0.408, 0.9085], ["O", 0.6339, 0.2686, 0.9086], ["O", 0.1716, 0.0415, 0.5928], ["Al", 0.5197, 0.8553, 0.6672], ["O", 0.3967, 0.7104, 0.5648], ["N", 0.0593, 0.0566, 0.8983], ["Si", 0.6103, 0.164, 0.4884], ["O", 0.1446, 0.3424, 0.6259], ["Al", 0.7629, 0.6977, 0.8366], ["Si", 0.776, 0.7931, 0.6691], ["Al", 0.5197, 0.338, 0.8794], ["O", 0.2748, 0.0593, 0.8655], ["Si", 0.8363, 0.4194, 0.5857], ["O", 0.0605, 0.2952, 0.8368], ["N", 0.0443, 0.1461, 0.5373], ["N", 0.3852, 0.3252, 0.9813], ["O", 0.8475, 0.5575, 0.5757], ["O", 0.8954, 0.3907, 0.7652], ["O", 0.8455, 0.8523, 0.4397], ["Al", 0.8391, 0.862, 0.8781], ["O", 0.9684, 0.5997, 0.7333], ["N", 0.7343, 0.9788, 0.5773], ["O", 0.0736, 0.5324, 0.471], ["O", 0.0697, 0.5153, 0.8088], ["N", 0.9773, 0.2956, 0.6838], ["O", 0.8221, 0.9986, 0.8955], ["Al", 0.1604, 0.3989, 0.8251], ["N", 0.5086, 0.2135, 0.6722], ["O", 0.0699, 0.5063, 0.6721], ["Si", 0.7591, 0.1372, 0.7569], ["O", 0.7674, 0.5468, 0.9414], ["O", 0.2759, 0.2219, 0.9164], ["O", 0.9844, 0.8385, 0.8722], ["Si", 0.0916, 0.0846, 0.4958], ["O", 0.8147, 0.4498, 0.6985], ["O", 0.8888, 0.2065, 0.8799], ["Al", 0.1193, 0.5292, 0.5187], ["O", 0.3667, 0.0658, 0.6197], ["O", 0.5928, 0.0776, 0.524], ["O", 0.7424, 0.6395, 0.7396], ["O", 0.9833, 0.4075, 0.8988], ["O", 0.1556, 0.7274, 0.6935], ["O", 0.2506, 0.0045, 0.9515], ["O", 0.3873, 0.3542, 0.6185], ["O", 0.4104, 0.8236, 0.9082], ["N", 0.8515, 0.349, 0.9709], ["Si", 0.3644, 0.136, 0.8875], ["O", 0.3896, 0.8262, 0.6905], ["Si", 0.7118, 0.936, 0.7939], ["O", 0.8447, 0.7537, 0.5791], ["O", 0.3194, 0.3508, 0.487], ["O", 0.3843, 0.8448, 0.8309], ["O", 0.7033, 0.4129, 0.5942], ["N", 0.6281, 0.1147, 0.7363], ["Si", 0.3188, 0.344, 0.9389], ["Si", 0.3126, 0.9389, 0.5028], ["Si", 0.9208, 0.09, 0.9048], ["Al", 0.1595, 0.1146, 0.9345], ["Si", 0.4828, 0.123, 0.6332], ["O", 0.8502, 0.3824, 0.8398], ["Si", 0.8832, 0.3456, 0.7168], ["O", 0.504, 0.4749, 0.6933], ["O", 0.6163, 0.0319, 0.8062], ["N", 0.3008, 0.7924, 0.4955], ["N", 0.568, 0.0152, 0.6545], ["Al", 0.1498, 0.9751, 0.8624], ["O", 0.5131, 0.2593, 0.4834], ["O", 0.4178, 0.8761, 0.9834], ["Si", 0.0321, 0.6379, 0.8337], ["O", 0.9688, 0.9322, 0.5741], ["O", 0.6518, 0.8421, 0.7661], ["O", 0.2146, 0.436, 0.9447], ["O", 0.2613, 0.5372, 0.6342], ["O", 0.7314, 0.2325, 0.4842], ["Si", 0.8491, 0.8949, 0.5904], ["N", 0.3183, 0.6114, 0.7148], ["Al", 0.8338, 0.5982, 0.7027], ["O", 0.2084, 0.8363, 0.8798], ["Al", 0.611, 0.4795, 0.558], ["Al", 0.3592, 0.5029, 0.8684], ["O", 0.6387, 0.6537, 0.8059], ["O", 0.702, 0.4629, 0.5152], ["O", 0.4419, 0.2221, 0.8631], ["O", 0.8864, 0.7536, 0.6952], ["O", 0.3453, 0.9829, 0.5463], ["Al", 0.7414, 0.6457, 0.6009], ["N", 0.4881, 0.4422, 0.8407], ["N", 0.612, 0.6313, 0.5734], ["O", 0.7661, 0.6564, 0.6515], ["Si", 0.7429, 0.6889, 0.9359], ["Si", 0.0339, 0.3896, 0.6507], ["Al", 0.2295, 0.2766, 0.5211], ["O", 0.0902, 0.7621, 0.9503], ["O", 0.5225, 0.6684, 0.7396], ["Si", 0.908, 0.6605, 0.5468], ["Al", 0.8947, 0.4654, 0.9381], ["N", 0.7549, 0.7306, 0.8887], ["O", 0.8268, 0.4621, 0.4566], ["O", 0.6546, 0.8191, 0.6888], ["Si", 0.4533, 0.3776, 0.4983], ["O", 0.2982, 0.3649, 0.6825], ["Si", 0.7913, 0.3537, 0.7989], ["Al", 0.4449, 0.3526, 0.6747], ["O", 0.3991, 0.9786, 0.4683], ["O", 0.0923, 0.1971, 0.9684], ["Al", 0.4191, 0.3534, 0.7974]]}, "definitions": "The barrier for holes is the channel's valence edge less the insulator's, and that for electrons is the insulator's conduction edge less the channel's. By our own rule, the glass's valence edge passes over one filled level for every 20 anions, which in oxides usually puts it 0.2 to 0.7 eV under the highest, and with nitrogen can put it further. Its conduction edge passes over up to as many empty levels that are spread over fewer than ten atoms.", "run_times": ["r²SCAN and HSE06 on the channel's crystal in our DFT code (8 atoms): 322 s on 16 vCPUs (Intel Xeon).", "melt, quench and vibrations of the glass with PET-MAD, 6 runs (124 atoms): 2,225 to 3,241 s each on 4 vCPUs (AMD EPYC).", "r²SCAN relaxation of the glass in our DFT code, 6 runs (124 atoms): 115 to 308 s each on 16 vCPUs (AMD EPYC, Intel Xeon).", "levels of the glass in our DFT code, once with HSE06 and twice with dielectric-dependent PBE0, 6 runs (124 atoms): 202 to 381 s each on 16 vCPUs (AMD EPYC, Intel Xeon).", "melt and quench of the insulator on the channel with PET-MAD, 10 runs (270 atoms): 601 to 1,486 s each on 16 vCPUs (AMD EPYC, Intel Xeon).", "r²SCAN relaxation of the stack in our DFT code, 10 runs (270 atoms): 194 to 520 s each on 16 vCPUs (AMD EPYC, Intel Xeon)."]}